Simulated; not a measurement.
{"material": "Pt2NiGe", "space_group": "Fmmm (69)", "method": "Plane-wave PAW DFT in our DFT code, on a perfect, fully ordered crystal, which may really be disordered, or stable only at another pressure or temperature. The main method, r²SCAN, relaxed it at 0 K within its space group, and searched its primitive cell for a lower electronic or magnetic state. Its Fermi surface is in r²SCAN, PBEsol, LAK (the meta-GGA of Lebeda, Aschebrock and Kümmel), HSE06 and r²SCAN with spin–orbit coupling, all from that structure and any moments, with no further search. Spin–orbit coupling is left out unless it's named. The interpolated bands were cut into sheets at a row of energies, for a thermal mean at 295 K, and Chambers's formula was summed over the electrons' semiclassical orbits on them, without magnetic breakdown. Except in any section on phonons, the scattering isn't calculated. Every state is assumed to have either the same mean free path λ or the same relaxation time, whose size then cancels from the weak-field Hall coefficient. In LAK the sheets are the program's coarser ones, since the run with the usual ones failed. The Hall tensors for assumed scattering in r²SCAN, PBEsol, LAK, HSE06 and r²SCAN with spin–orbit coupling, at 295 K, and any bands' parts of them, come instead from further runs, in which our own code summed the weak-field limit of Chambers's formula over the sheets' triangles, with no orbits. Those sheets were cut at the usual accuracy. In HSE06 that sum took a denser row of energies, since its terms change sharply with energy.", "definitions": "The Hall tensor R is that of E = (R B) × J, and is negative for electrons. Its mean is a third of its trace. The Hall density is 1/|eR|, from that mean, and counts the carriers only for a single round pocket. ρλ is the resistivity times an equal path, and its mean is that of the mean conductivity. The Hall mobility is the size of the mean R over the mean resistivity, so in an anisotropic metal it mixes directions. It's left out where the anisotropy is extreme, or puts it above the mobility for every choice of axes. The ballistic conductance is per area of the named plane. x lies along a, y in the plane of a and b, and z at right angles to both.", "tests": "Our tests, as shares of a Hall tensor's largest component (or of 0.5e-10 m³/C, if that is more), for assumed scattering: in the main method, finer meshes and sheets moved about 4,000 metals' tensors at 0 K by a median 0.3%, about one in 100 by over 10%, and the worst by 56%. Our own sum over the triangles stands in for the orbits where the usual sheets failed, where ρλ differs over tenfold between directions, or where the tensors at 0 and 295 K lie very far apart. In PBEsol, VASP with BoltzTraP2 repeated 131 cells of up to 8 atoms within a median 2.5% for equal paths and 5% for equal times, though a tenth were over about 20% off, and the worst 73%. The finer settings moved the mean transverse magnetoresistance at 100 T nm by a median 0.3% of itself and up to 20%, where it's over 0.001%. HSE06's k-mesh is twice as coarse as the others', and neither it nor the phonons' meshes were tested.", "lab_check": "Our Hall coefficients missed their lab check, which was fixed beforehand for equal paths. In 15 nonmagnetic compounds at room temperature, two of them silicides and none an aluminide, the main method's differed from the measured ones by a median 59%, with one sign wrong, and 5 of 14 elements' signs were wrong too. For equal times the compounds' differed by 57%, with no sign wrong. With the phonons' own scattering they differed by 39%, with no sign wrong, in the 14 that gave a value. Most of the measurements are of films or were read off figures, and three doubtful ones were left out. Other studies of three of our worst misses, which we looked for only afterwards, differ from those used by up to tenfold and lie nearer to ours, so these figures may overstate our errors up to twofold.", "doubts": ["Some of these results are doubtful; see the notes after them."], "with_the_phonons'_scattering": {"method": "The linearised Boltzmann equation was solved at 295 K, at each functional's own 0 K lattice and without spin–orbit coupling, with harmonic phonons and their couplings from density-functional perturbation theory. It leaves out thermal expansion, anharmonicity, defects and all other scattering. The mean free path is ρλ over the resistivity, averaged over three axes.", "doubts": ["Some of these results are doubtful; see the notes after them."], "by_method": {"r²SCAN": {"Hall_coefficient_1e-10_m3_C": {"field along a": 0.402, "field along b": -10.5, "field along c": -11.7, "mean": -7.25}, "resistivity_uohm_cm": {"along a": 52.8, "along b": 43.5, "along c": 50.4, "mean": 48.5}, "mean_free_path_nm": 9.71, "Hall_mobility_cm2_V_s": 15.0, "cell_lengths_A": [7.363, 7.684, 7.845]}}, "the_resistivity's_lab_check": "This method missed its lab check. At room temperature the main method differed from the measured phonon-limited resistivities of 10 compounds by a factor of 1.6 on average (7 too low). Studies of one compound can differ by 70%. It differed from 16 less certain values, most of which include defects' resistance, by a factor of 1.9 on average (15 too low).", "notes_on_the_results": {"doubts": ["In r²SCAN the resistivity hadn't converged with the scattering's mesh."]}}, "Hall_coefficient_at_295_K_for_assumed_scattering_1e-10_m3_C": {"r²SCAN": {"equal_mean_free_paths": {"field along a": 9.21, "field along b": 3.73, "field along c": 2.5, "mean": 5.14}, "equal_relaxation_times": {"field along a": 8.19, "field along b": 2.89, "field along c": -10.8, "mean": 0.1}}, "PBEsol": {"equal_mean_free_paths": {"field along a": 5.91, "field along b": 1.15, "field along c": -0.358, "mean": 2.23}, "equal_relaxation_times": {"field along a": 6.91, "field along b": 0.146, "field along c": -12.1, "mean": -1.69}}, "LAK": {"equal_mean_free_paths": {"field along a": 13.6, "field along b": 8.9, "field along c": 7.32, "mean": 9.95}, "equal_relaxation_times": {"field along a": 9.17, "field along b": 5.01, "field along c": -6.49, "mean": 2.56}}, "HSE06": {"equal_mean_free_paths": {"field along a": 4.0, "field along b": 3.74, "field along c": 0.187, "mean": 2.64}, "equal_relaxation_times": {"field along a": 2.12, "field along b": 4.36, "field along c": -11.3, "mean": -1.59}}, "r²SCAN with spin–orbit coupling": {"equal_mean_free_paths": {"field along a": 27.0, "field along b": 13.4, "field along c": 9.63, "mean": 16.7}, "equal_relaxation_times": {"field along a": 23.8, "field along b": 1.57, "field along c": 9.95, "mean": 11.8}}}, "its_mean_for_equal_paths": {"sign": "All 5 methods with a value have it positive, though they share that assumption.", "range_across_methods_1e-10_m3_C": 14.5, "as_percent_of_their_mean_size": 200.0, "equal_times_give_the_opposite_sign_in": ["PBEsol", "HSE06"]}, "by_band_in_r²SCAN_for_equal_paths": {"about": "The bands near the Fermi level, upwards in energy, but for those with next to no part. Two that a screw axis sticks together on a face of the zone count as one.", "bands": [{"percent_of_the_conductivity": 0.3, "part_of_the_mean_Hall_coefficient_1e-10_m3_C": 0.346}, {"percent_of_the_conductivity": 49.5, "part_of_the_mean_Hall_coefficient_1e-10_m3_C": 26.9}, {"percent_of_the_conductivity": 49.5, "part_of_the_mean_Hall_coefficient_1e-10_m3_C": -20.8}, {"percent_of_the_conductivity": 0.7, "part_of_the_mean_Hall_coefficient_1e-10_m3_C": -1.32}]}, "magnetoresistance": {"about": "The rise of the resistivity in a field, in % and to no finer than 0.001, for equal paths. It depends only on the field times the path. A mean is over fields and currents along x, y and z. These values have no lab check.", "transverse_mean": {"r²SCAN": {"100 T nm": 3.6, "1000 T nm": 95.0}, "PBEsol": {"100 T nm": 3.5, "1000 T nm": 94.0}, "LAK": {"100 T nm": 3.8, "1000 T nm": 94.0}, "HSE06": {"100 T nm": 3.5, "1000 T nm": 97.0}, "r²SCAN with spin–orbit coupling": {"100 T nm": 2.8, "1000 T nm": 95.0}}, "longitudinal_mean": {"r²SCAN": {"100 T nm": 1.3, "1000 T nm": 16.0}, "PBEsol": {"100 T nm": 1.2, "1000 T nm": 15.0}, "LAK": {"100 T nm": 1.6, "1000 T nm": 21.0}, "HSE06": {"100 T nm": 1.3, "1000 T nm": 15.0}, "r²SCAN with spin–orbit coupling": {"100 T nm": 1.1, "1000 T nm": 18.0}}, "in_r²SCAN_at_100_T_nm": {"field along x": {"current along x": 1.6, "current along y": 3.8, "current along z": 2.4}, "field along y": {"current along x": 2.9, "current along y": 1.3, "current along z": 1.9}, "field along z": {"current along x": 5.1, "current along y": 5.3, "current along z": 0.93}}}, "Fermi_surface": {"r²SCAN": {"rho_lambda_1e-16_ohm_m2": {"along a": 52.8, "along b": 41.8, "along c": 48.5, "mean": 47.2}, "mean_speed_1e5_m_s": 2.85, "ballistic_conductance_1e15_S_m2": {"(001)": 0.151, "(100)": 0.136, "(010)": 0.164, "(110)": 0.163, "(101)": 0.154, "(011)": 0.164, "(111)": 0.163}}, "PBEsol": {"rho_lambda_1e-16_ohm_m2": {"along a": 53.6, "along b": 42.4, "along c": 50.1, "mean": 48.2}, "mean_speed_1e5_m_s": 2.73, "ballistic_conductance_1e15_S_m2": {"(001)": 0.146, "(100)": 0.133, "(010)": 0.161, "(110)": 0.16, "(101)": 0.151, "(011)": 0.16, "(111)": 0.16}}, "LAK": {"rho_lambda_1e-16_ohm_m2": {"along a": 46.9, "along b": 37.8, "along c": 46.2, "mean": 43.2}, "mean_speed_1e5_m_s": 2.78, "ballistic_conductance_1e15_S_m2": {"(001)": 0.162, "(100)": 0.154, "(010)": 0.181, "(110)": 0.18, "(101)": 0.167, "(011)": 0.179, "(111)": 0.177}}, "HSE06": {"rho_lambda_1e-16_ohm_m2": {"along a": 58.3, "along b": 44.6, "along c": 47.1, "mean": 49.3}, "mean_speed_1e5_m_s": 4.0, "ballistic_conductance_1e15_S_m2": {"(001)": 0.153, "(100)": 0.124, "(010)": 0.155, "(110)": 0.153, "(101)": 0.148, "(011)": 0.159, "(111)": 0.155}}, "r²SCAN with spin–orbit coupling": {"rho_lambda_1e-16_ohm_m2": {"along a": 68.6, "along b": 56.0, "along c": 58.1, "mean": 60.5}, "mean_speed_1e5_m_s": 2.46, "ballistic_conductance_1e15_S_m2": {"(001)": 0.125, "(100)": 0.105, "(010)": 0.123, "(110)": 0.126, "(101)": 0.121, "(011)": 0.129, "(111)": 0.126}}}, "at_0_K": {"Hall_coefficient_1e-10_m3_C": {"r²SCAN": {"equal_mean_free_paths": {"field along a": 0.136, "field along b": -5.67, "field along c": -27.9, "mean": -11.1}, "equal_relaxation_times": {"field along a": 7.31, "field along b": 2.4, "field along c": -28.9, "mean": -6.4}}, "PBEsol": {"equal_mean_free_paths": {"field along a": -5.34, "field along b": -6.45, "field along c": -22.3, "mean": -11.4}, "equal_relaxation_times": {"field along a": 3.17, "field along b": 0.33, "field along c": -22.4, "mean": -6.31}}, "LAK": {"equal_mean_free_paths": {"field along a": 10.2, "field along b": 2.91, "field along c": -7.11, "mean": 2.02}, "equal_relaxation_times": {"field along a": 11.5, "field along b": 5.28, "field along c": -23.3, "mean": -2.16}}, "HSE06": {"equal_mean_free_paths": {"field along a": -7.68, "field along b": -3.94, "field along c": -32.6, "mean": -14.7}, "equal_relaxation_times": {"field along a": -3.74, "field along b": 2.0, "field along c": -40.1, "mean": -14.0}}, "r²SCAN with spin–orbit coupling": {"equal_mean_free_paths": {"field along a": 35.2, "field along b": 18.3, "field along c": 19.8, "mean": 24.4}, "equal_relaxation_times": {"field along a": 30.9, "field along b": 0.422, "field along c": 24.4, "mean": 18.6}}}, "largest_change_of_a_component_with_finer_meshes_and_sheets_in_r²SCAN": {"equal_mean_free_paths": {"1e-10_m3_C": 0.043, "percent_of_the_largest_component": 0.2}, "equal_relaxation_times": {"1e-10_m3_C": 0.049, "percent_of_the_largest_component": 0.2}}}, "copper_calculated_likewise": {"Hall_coefficient_at_295_K_1e-10_m3_C": {"with_the_phonons'_scattering": {"r²SCAN": -0.399, "PBEsol": -0.389, "RPBE": -0.477}, "equal_mean_free_paths": {"r²SCAN": -0.357, "PBEsol": -0.358, "LAK": -0.35, "HSE06": -0.375}, "equal_relaxation_times": {"r²SCAN": -0.452, "PBEsol": -0.453, "LAK": -0.444, "HSE06": -0.472}}, "transverse_magnetoresistance_at_100_T_nm_percent": {"r²SCAN": 0.027, "PBEsol": 0.027, "LAK": 0.027, "HSE06": 0.028}}, "structure_in_r²SCAN": {"conventional_cell": {"lengths_A": [7.3632, 7.6841, 7.8448], "angles_deg": [90.0, 90.0, 90.0]}, "primitive_vectors_A": [[0.0, 3.842, 3.9224], [3.6816, 0.0, 3.9224], [3.6816, 3.842, 0.0]], "fractional_sites": [["Pt", 0.25, 0.25, 0.25], ["Pt", 0.75, 0.75, 0.75], ["Pt", 0.8036, 0.1964, 0.1964], ["Pt", 0.1964, 0.8036, 0.8036], ["Ni", 0.3024, 0.6976, 0.3024], ["Ni", 0.6976, 0.3024, 0.6976], ["Ge", 0.2663, 0.2663, 0.7337], ["Ge", 0.7337, 0.7337, 0.2663]]}, "notes_on_the_results": {"doubts": ["In HSE06 the program warned of a possible lower state, with a gap or unpaired spins, though true metals can get that warning too. None was searched for.", "The mean Hall coefficient's sign depends on the scattering: r²SCAN's for equal paths is the opposite of that for the phonons' own scattering in r²SCAN, and so may be wrong.", "In r²SCAN its bands' parts of the mean Hall coefficient for equal paths nearly cancel, so unequal scattering could change even its sign.", "In PBEsol the Hall tensor's terms change sharply with energy, which our row of energies may not resolve, so at 295 K it may be 10% off or more."]}, "run_times": ["r²SCAN relaxation of the crystal, with a search for lower electronic states, in our DFT code (8 atoms): 578 s on 32 vCPUs (Intel Xeon).", "r²SCAN Fermi sheets at 295 K, with their orbits in a magnetic field, in our DFT code (8 atoms): 454 s on 16 vCPUs (Intel Xeon).", "r²SCAN Fermi sheets at 0 K, with their orbits in a magnetic field, in our DFT code, 2 runs (8 atoms): 64 to 220 s each on 16 vCPUs (Intel Xeon).", "PBEsol Fermi sheets at 295 K, with their orbits in a magnetic field, in our DFT code (8 atoms): 507 s on 16 vCPUs (AMD EPYC 9755).", "PBEsol Fermi sheets at 0 K, with their orbits in a magnetic field, in our DFT code (8 atoms): 74 s on 16 vCPUs (Intel Xeon).", "LAK Fermi sheets at 295 K, with their orbits in a magnetic field, in our DFT code, in which at least one calculation stopped for want of memory: 441 s on 16 vCPUs (Intel Xeon).", "LAK Fermi sheets at 295 K, with their orbits in a magnetic field, in our DFT code (8 atoms): 90 s on 16 vCPUs (AMD EPYC 9755).", "LAK Fermi sheets at 0 K, with their orbits in a magnetic field, in our DFT code (8 atoms): 25 s on 16 vCPUs (AMD EPYC).", "HSE06 Fermi sheets at 295 K, with their orbits in a magnetic field, in our DFT code (8 atoms): 657 s on 16 vCPUs (AMD EPYC 9755).", "HSE06 Fermi sheets at 0 K, with their orbits in a magnetic field, in our DFT code (8 atoms): 182 s on 16 vCPUs (AMD EPYC 9755).", "r²SCAN with spin–orbit coupling Fermi sheets at 295 K, with their orbits in a magnetic field, in our DFT code (8 atoms): 196 s on 16 vCPUs (AMD EPYC).", "r²SCAN with spin–orbit coupling Fermi sheets at 0 K, with their orbits in a magnetic field, in our DFT code (8 atoms): 158 s on 16 vCPUs (Intel Xeon).", "r²SCAN phonons and their Hall coefficient, in our DFT code (8 atoms): 3,642 s on 32 vCPUs (Intel Xeon).", "r²SCAN Fermi sheets at 295 K, for the sum over their triangles, in our DFT code (8 atoms): 306 s on 16 vCPUs (Intel Xeon).", "PBEsol Fermi sheets at 295 K, for the sum over their triangles, in our DFT code (8 atoms): 137 s on 16 vCPUs (AMD EPYC).", "LAK Fermi sheets at 295 K, for the sum over their triangles, in our DFT code (8 atoms): 310 s on 16 vCPUs (AMD EPYC).", "HSE06 Fermi sheets at 295 K, for the sum over their triangles, in our DFT code, 2 runs (8 atoms): 440 to 657 s each on 16 vCPUs (AMD EPYC, Intel Xeon).", "r²SCAN with spin–orbit coupling Fermi sheets at 295 K, for the sum over their triangles, in our DFT code (8 atoms): 723 s on 16 vCPUs (Intel Xeon)."]}